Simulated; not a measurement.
{"formula": "TeSe", "space_group": "P1", "property": "electronic permittivity and Born charges", "method": {"name": "HSE06 perturbation theory, with the ions held, on the structure from r²SCAN+rVV10", "program": "dft", "known_error": "In our tests of HSE06 on 19 crystals without moments, the electronic permittivity was typically 2% from the measured one, and at worst 35% too low."}, "notes": ["The structure's stability wasn't tested in HSE06.", "The values leave out spin–orbit coupling.", "The remaining notes are on the crystal's structure and ground state.", "Without spin–orbit coupling, a narrow gap in r²SCAN+rVV10 of a compound of Sb, Te, Hg or Tl can be too wide as well as too narrow.", "With spin–orbit coupling a gap in r²SCAN+rVV10 is usually too narrow, so it needn't be nearer the real one than the gap without."], "caution": "Some of these results are doubtful; see the notes after them.", "structure": {"cell": {"a": 4.314, "b": 4.361, "c": 10.987, "alpha": 89.07, "beta": 89.46, "gamma": 61.11}, "sites": [["Te", "1a", 0, 0, 0], ["Te", "1a", 0.0043, 0.9924, 0.5149], ["Te", "1a", 0.7362, 0.7229, 0.336], ["Se", "1a", 0.5047, 0.2229, 0.1666], ["Se", "1a", 0.504, 0.23, 0.6816], ["Se", "1a", 0.734, 0.7725, 0.8357]], "relaxed_in": "r²SCAN+rVV10", "starting_structure": "a calculated one from the Materials Project"}, "values": {"electronic_permittivity": null, "refractive_index": null, "principal_refractive_indices": null, "birefringence": null, "reflectance_below_the_gap": null, "electronic_polarisability_Å3_per_formula_unit": null, "electronic_permittivity_tensor": null, "born_charges_e": null}, "ground_state": {"method": "r²SCAN+rVV10", "program": "dft", "energy_above_hull_meV_per_atom": 2, "magnetic_order": "none"}, "notes_on_the_results": {"notes": ["The numbers that follow are only as calculated, and are too unsure to count as results. The response to a field didn't converge with the k-points of our usual mesh, and no finer one was run.", "Electronic permittivity ε∞, with the ions held: principal values of 11.79, 12.19 and 18.69, with a mean of 14.22. Well below the gap and above the vibrations, the mean gives a refractive index of 3.772, and the birefringence is 0.890.", "Born charges in e, as means over directions: Te1 +0.95 (principal values −1.68, +2.00 and +2.53), Te2 +0.90 (principal values −2.30, +1.60 and +3.40), Te3 +0.66 (principal values −2.11, +1.07 and +3.04), Se1 −1.12 (principal values −2.55, −1.04 and +0.24), Se2 −0.94 (principal values −2.09, −1.22 and +0.48), Se3 −0.45 (principal values −2.12, −0.32 and +1.09).", "Where the gap without exact exchange is narrow or closed, as it is here, HSE06's electronic permittivity can be far off."]}, "run_times": {"this_property": ["HSE06 single point (6 atoms, 50 k-points): 98 s on 16 vCPUs (AMD EPYC).", "HSE06 DFPT permittivity and Born charges with their ground state (6 atoms, 50 k-points): 11 min on 16 vCPUs (AMD EPYC).", "Together these used 3.3 vCPU-hours."]}}